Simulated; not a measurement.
{"formula": "K7O2I2Cl", "space_group": "I4/mmm", "property": "effective masses", "method": {"name": "r²SCAN+rVV10 without spin–orbit coupling or phonons, as the bare bands' conductivity masses, averaged over each edge's carriers at 300 K", "program": "The DFT code and BoltzTraP2 26.3.1", "known_error": "In our tests against HSE06 with spin–orbit coupling, r²SCAN's mean masses were 8% off for the electrons of 12 semiconductors and 13% off for the holes of nine, which were mostly too light."}, "notes": ["A carrier's mass is the harmonic mean over directions.", "The distance to the next band is the least at one k-point, among the states within 0.1 eV of the edge.", "Values are capped at 50 mₑ. A heavier mass is only rough, and the interpolation's noise can make it far too light.", "The remaining notes are on the crystal's structure and ground state.", "The gap in r²SCAN+rVV10 is typically 20 to 30% too narrow, by our tests."], "values": {"electron_mass_mₑ": 0.42, "electron_masses_by_direction_mₑ": {"in the ab plane": 0.4, "along c": 0.44}, "electron_density_of_states_mass_mₑ": 0.4, "effective_density_of_conduction_states_at_300_K_per_cm3": 6.5e+18, "conduction_bottom_at": "Γ", "distance_to_the_next_conduction_band_eV": 0.78, "hole_mass_mₑ": 2.0, "hole_masses_by_direction_mₑ": {"in the ab plane": 1.4, "along c": "over 50"}, "hole_density_of_states_mass_mₑ": 5.3, "effective_density_of_valence_states_at_300_K_per_cm3": 3.1e+20, "valence_top_at": "Γ", "distance_to_the_next_valence_band_eV": 0.0}, "structure": {"cell": {"a": 5.165, "c": 27.391}, "sites": [["K", "2a", 0, 0, 0], ["K", "4e", 0, 0, 0.1865], ["K", "8g", 0, 0.5, 0.0897], ["O", "4e", 0, 0, 0.0936], ["I", "4e", 0, 0, 0.3163], ["Cl", "2b", 0, 0, 0.5]], "relaxed_in": "r²SCAN+rVV10", "starting_structure": "a calculated one from the Alexandria database"}, "ground_state": {"method": "r²SCAN+rVV10", "program": "dft", "energy_above_hull_meV_per_atom": 22, "magnetic_order": "none"}, "notes_on_the_results": {"notes": ["Holes, whose edge lies at Γ: 1.37 mₑ in the ab plane and 170 along c, with a harmonic mean of 2.04. Their density-of-states mass, with all bands and valleys, is 5.32 mₑ. Two bands meet at the edge, to within 5 meV."]}, "run_times": {"this_property": ["r²SCAN+rVV10 single point with band energies, 2 runs (12 atoms, 25 k-points): 11 s (bands at 21 k-points) and 11 s (bands at 1 k-point) on 4 vCPUs (Intel Xeon).", "r²SCAN+rVV10 single point with band energies, 5 runs (12 atoms, 25 k-points): from 12 s (bands at 128 k-points) to 31 s (bands at 320 k-points) on 16 vCPUs, summing to 89 s.", "BoltzTraP2, band interpolation and Boltzmann transport (12 atoms, 6 bands, 428 irreducible k-points): 7 s on 4 vCPUs (Intel Xeon).", "Together these used 26 vCPU-minutes."]}}